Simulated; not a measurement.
{"material": "K on GaN(000-1)", "family": "contacts to nitride semiconductors", "design": {"semiconductor": "GaN", "face": "(000-1)", "contact": "K"}, "name": "K on GaN(000-1)", "semiconductor": "GaN", "semiconductor_face": "(000-1)", "contact": "K", "contact_structure": "bcc", "contact_space_group": "Im-3m", "spin": "none, so any magnetic order is left out", "terminating_element": null, "segregated_element": null, "method": "Periodic cells of alternating semiconductor and contact, each with two interfaces and its own orientation of the contact, which takes the strain. The learned potential PET-MAD chose each cell's endings and arrangement. Our DFT code then relaxed all but the semiconductor's middle in r²SCAN (PAW, 480 eV). A barrier joins r²SCAN's Fermi level to the bulk's HSE06 band edges through the electrostatic potential in that middle, with spin–orbit coupling in the valence edge. It is the named face's, and the interface energy is the mean of that face's and the opposite one's. The interface energy is against the bulk semiconductor and the strained contact, whose strain energy is the learned potential's, at the chemical potentials given, which are in the middle of any range that is left free, and against the pure element for any added atoms. That with no reservoir has each cell at the potentials that favour it least, of those that the two crystals allow. A relaxation has settled once its forces are under 0.12 eV/Å and the next step promises under 0.03 eV, or once they are under 0.35 eV/Å and two steps have gained under 0.03 eV.", "check_against_measurements": {"summary": "This method failed its comparison with measurements on such contacts. Against published electron barriers of 13 contacts on GaN and AlN, it was 1.16 eV off (root mean square), though studies of n-type and p-type layers differ by more than that among themselves. Within one study, the difference between two contacts was 1.00 eV off, which is worse than the 0.42 eV of predicting none. AlGaN₂, BN, most compounds and interface energies are unchecked. That comparison came before the search was made to favour stoichiometric faces, and a rerun of most of its cases was still worse than predicting none. The calculated gaps of GaN and AlN are 3.15 and 5.61 eV, against a measured 3.43 (Liu et al., MRS Proceedings) and 6.02 (Physical Review B 82, 075208, 2010). So these values are this method's, and aren't known to be a real contact's.", "properties": {}}, "notes": ["on this polar face the barrier is rough, as the potential's slope in the semiconductor's middle is followed in a straight line to the face", "every interface is clean and at 0 K; the search lets the outer 3 to 4 Å of each crystal mix, which for a reactive metal can take up most or all of the contact, as that may be only 11 Å thick", "the search is short and can miss the lowest arrangement, and the barriers have no image lowering or band bending", "the k-mesh is shifted to leave out the zone's centre, so states at a band's very edge aren't sampled; a negative barrier means that the Fermi level lies in the band, and its size is rough", "VASP supplied the band edges' small steps from the k-mesh to the true extrema, and the spin–orbit shift", "in choosing the cells, any more or less N than a stoichiometric face has was priced at whichever end of the semiconductor's range of chemical potentials favours it least", "the search could add or remove outer atoms, so the element that meets the contact needn't be the one that usually ends this face"], "caution": "Some of these results are doubtful; see the notes after them.", "electron_barrier_eV": 3.13, "hole_barrier_eV": 0.02, "hse06_band_gap_eV": 3.15, "interface_energy_J_per_m2": 2.21, "interface_energy_with_no_reservoir_J_per_m2": 2.21, "values_are": "means over the cells", "cells_without_a_result": 0, "barrier_standard_error_eV": 0.19, "barrier_standard_error_is": "from the 0.27 eV by which such a contact's cells usually scatter", "chemical_potentials_against_the_elements_eV": {"Ga": -0.65, "N": -0.65, "K": 0.0}, "cells": [{"contact_face": "(310)", "contact_strains_percent": [3.4, -5.6], "area_angstrom2": 44.0, "formula": "Ga45K9N45", "electron_barrier_eV": 3.2, "hole_barrier_eV": -0.05, "interface_energy_J_per_m2": 2.17, "rough_electron_barrier_at_the_opposite_face_eV": 0.7, "depth_of_the_deepest_atom_whose_bonding_differs_from_the_bulks_angstrom": 5.2, "k_mesh": [6, 4, 1], "largest_force_eV_per_angstrom": 0.107, "relaxation_settled": true, "thickest_mixed_layer_angstrom": 0.0, "contact_atoms": 9, "contact_atoms_over_3.6_angstrom_from_the_semiconductors": 4, "structure_from_the_learned_potential": {"lattice_angstrom": [[4.783, 2.761, 0.0], [-6.377, 5.523, 0.0], [-3.235, 0.458, 36.688]], "species": ["K", "K", "Ga", "N", "N", "N", "N", "Ga", "N", "Ga", "Ga", "Ga", "Ga", "Ga", "Ga", "N", "N", "N", "N", "Ga", "Ga", "N", "Ga", "Ga", "Ga", "Ga", "Ga", "N", "N", "N", "N", "N", "Ga", "Ga", "Ga", "Ga", "Ga", "N", "N", "N", "N", "N", "Ga", "Ga", "Ga", "Ga", "Ga", "N", "N", "N", "N", "N", "Ga", "Ga", "Ga", "Ga", "Ga", "N", "N", "N", "N", "N", "Ga", "Ga", "Ga", "Ga", "Ga", "N", "N", "N", "N", "N", "Ga", "Ga", "Ga", "Ga", "Ga", "N", "N", "N", "N", "N", "Ga", "Ga", "Ga", "Ga", "Ga", "N", "N", "N", "N", "N", "K", "K", "K", "K", "K", "K", "K"], "cartesian_positions_angstrom": [[-4.616, 4.125, -13.358], [2.925, 2.164, -13.24], [-2.087, 2.438, -11.373], [-2.03, 6.139, -11.299], [-5.254, 6.175, -11.307], [-3.67, 3.325, -10.512], [2.67, 3.391, -10.484], [-3.636, 5.323, -10.575], [-0.519, 3.353, -10.265], [-6.738, 5.189, -10.529], [-0.531, 5.188, -10.733], [1.065, 2.421, -10.709], [-3.552, 3.408, -8.439], [2.791, 3.478, -8.419], [-0.357, 3.458, -8.213], [-3.62, 5.328, -8.654], [-6.735, 5.214, -8.596], [-0.338, 5.346, -7.614], [1.286, 2.534, -7.609], [-2.157, 6.214, -7.741], [-5.198, 6.039, -7.73], [-1.953, 2.543, -7.642], [-3.16, 5.596, -5.508], [-1.683, 2.711, -5.604], [-0.035, 5.492, -5.577], [0.093, -0.007, -5.482], [1.551, 2.745, -5.576], [-4.743, 6.497, -4.801], [-3.225, 3.688, -4.95], [-1.533, 6.452, -4.813], [3.184, 3.643, -4.959], [-0.059, 3.646, -4.953], [-4.783, 6.443, -2.917], [-3.188, 3.682, -2.917], [-1.594, 6.443, -2.917], [3.188, 3.682, -2.917], [0.0, 3.682, -2.917], [-3.188, 5.522, -2.277], [-1.594, 2.761, -2.277], [0.0, 5.522, -2.277], [0.0, 0.0, -2.277], [1.594, 2.761, -2.277], [-3.188, 5.522, -0.32], [-1.594, 2.761, -0.32], [0.0, 5.522, -0.32], [0.0, 0.0, -0.32], [1.594, 2.761, -0.32], [-4.783, 6.443, 0.32], [-3.188, 3.682, 0.32], [-1.594, 6.443, 0.32], [3.188, 3.682, 0.32], [0.0, 3.682, 0.32], [-4.783, 6.443, 2.277], [-3.188, 3.682, 2.277], [-1.594, 6.443, 2.277], [3.188, 3.682, 2.277], [0.0, 3.682, 2.277], [-3.188, 5.522, 2.917], [-1.594, 2.761, 2.917], [0.0, 5.522, 2.917], [0.0, 0.0, 2.917], [1.594, 2.761, 2.917], [-3.189, 5.526, 4.887], [-1.593, 2.763, 4.891], [0.001, 5.522, 4.888], [0.0, 0.003, 4.89], [1.595, 2.764, 4.888], [-4.783, 6.446, 5.498], [-3.19, 3.685, 5.493], [-1.593, 6.444, 5.494], [3.187, 3.683, 5.499], [0.002, 3.682, 5.499], [-1.59, 6.443, 7.479], [-3.189, 3.69, 7.479], [1.592, 0.931, 7.489], [0.006, 3.679, 7.491], [3.182, 3.68, 7.492], [-1.6, 2.767, 8.057], [-1.594, 8.282, 8.058], [0.004, 5.524, 8.066], [-3.188, 5.531, 8.066], [1.592, 2.763, 8.088], [-1.615, 2.759, 10.053], [-1.609, 8.273, 10.055], [-3.19, 5.56, 10.065], [0.029, 5.511, 10.064], [1.612, 2.775, 10.134], [3.204, 3.694, 10.646], [-3.189, 3.706, 10.681], [-1.576, 6.439, 10.681], [-0.016, 3.68, 10.682], [-4.796, 6.436, 10.689], [-0.017, 1.831, 12.622], [-1.588, 4.598, 12.608], [-4.785, 4.614, 12.637], [1.738, 4.265, 16.496], [-2.319, 5.762, 17.457], [0.143, 1.494, 19.424], [0.644, 6.129, 21.691]]}, "structure_relaxed_in_r2scan": {"lattice_angstrom": [[4.783, 2.761, 0.0], [-6.377, 5.523, 0.0], [-3.152, 0.411, 36.698]], "species": ["K", "K", "Ga", "N", "N", "N", "N", "Ga", "N", "Ga", "Ga", "Ga", "Ga", "Ga", "Ga", "N", "N", "N", "N", "Ga", "Ga", "N", "Ga", "Ga", "Ga", "Ga", "Ga", "N", "N", "N", "N", "N", "Ga", "Ga", "Ga", "Ga", "Ga", "N", "N", "N", "N", "N", "Ga", "Ga", "Ga", "Ga", "Ga", "N", "N", "N", "N", "N", "Ga", "Ga", "Ga", "Ga", "Ga", "N", "N", "N", "N", "N", "Ga", "Ga", "Ga", "Ga", "Ga", "N", "N", "N", "N", "N", "Ga", "Ga", "Ga", "Ga", "Ga", "N", "N", "N", "N", "N", "Ga", "Ga", "Ga", "Ga", "Ga", "N", "N", "N", "N", "N", "K", "K", "K", "K", "K", "K", "K"], "cartesian_positions_angstrom": [[-4.636, 4.104, -13.346], [2.904, 2.163, -13.221], [-2.076, 2.432, -11.394], [-2.025, 6.134, -11.311], [-5.253, 6.165, -11.312], [-3.675, 3.308, -10.543], [2.667, 3.375, -10.502], [-3.635, 5.31, -10.594], [-0.527, 3.339, -10.248], [-6.735, 5.176, -10.529], [-0.538, 5.171, -10.725], [1.057, 2.406, -10.696], [-3.542, 3.411, -8.46], [2.802, 3.487, -8.432], [-0.353, 3.46, -8.199], [-3.603, 5.334, -8.688], [-6.717, 5.224, -8.593], [-0.323, 5.344, -7.625], [1.295, 2.54, -7.616], [-2.155, 6.22, -7.729], [-5.164, 6.047, -7.747], [-1.953, 2.543, -7.648], [-3.158, 5.596, -5.521], [-1.688, 2.713, -5.601], [-0.036, 5.492, -5.578], [0.078, -0.015, -5.458], [1.545, 2.739, -5.577], [-4.752, 6.496, -4.808], [-3.224, 3.685, -4.946], [-1.529, 6.445, -4.806], [3.175, 3.646, -4.958], [-0.058, 3.647, -4.958], [-4.783, 6.443, -2.917], [-3.188, 3.682, -2.917], [-1.594, 6.443, -2.917], [3.188, 3.682, -2.917], [0.0, 3.682, -2.917], [-3.188, 5.522, -2.277], [-1.594, 2.761, -2.277], [0.0, 5.522, -2.277], [0.0, 0.0, -2.277], [1.594, 2.761, -2.277], [-3.188, 5.522, -0.32], [-1.594, 2.761, -0.32], [0.0, 5.522, -0.32], [0.0, 0.0, -0.32], [1.594, 2.761, -0.32], [-4.783, 6.443, 0.32], [-3.188, 3.682, 0.32], [-1.594, 6.443, 0.32], [3.188, 3.682, 0.32], [0.0, 3.682, 0.32], [-4.783, 6.443, 2.277], [-3.188, 3.682, 2.277], [-1.594, 6.443, 2.277], [3.188, 3.682, 2.277], [0.0, 3.682, 2.277], [-3.188, 5.522, 2.917], [-1.594, 2.761, 2.917], [0.0, 5.522, 2.917], [0.0, 0.0, 2.917], [1.594, 2.761, 2.917], [-3.189, 5.526, 4.881], [-1.593, 2.762, 4.883], [0.002, 5.522, 4.881], [0.0, 0.003, 4.883], [1.595, 2.763, 4.881], [-4.782, 6.446, 5.501], [-3.188, 3.685, 5.496], [-1.592, 6.444, 5.495], [3.188, 3.683, 5.5], [0.002, 3.682, 5.501], [-1.587, 6.442, 7.462], [-3.187, 3.69, 7.463], [1.595, 0.931, 7.473], [0.008, 3.679, 7.473], [3.184, 3.681, 7.473], [-1.597, 2.767, 8.072], [-1.593, 8.282, 8.069], [0.006, 5.524, 8.076], [-3.186, 5.531, 8.075], [1.594, 2.765, 8.099], [-1.621, 2.764, 10.046], [-1.614, 8.273, 10.04], [-3.191, 5.566, 10.047], [0.027, 5.51, 10.048], [1.606, 2.779, 10.11], [3.205, 3.693, 10.675], [-3.185, 3.706, 10.704], [-1.574, 6.438, 10.702], [-0.011, 3.679, 10.715], [-4.792, 6.44, 10.705], [-0.03, 1.816, 12.636], [-1.592, 4.612, 12.634], [-4.781, 4.619, 12.613], [1.797, 4.163, 16.204], [-2.269, 5.649, 17.762], [0.077, 1.602, 19.353], [0.66, 6.133, 21.751]]}}, {"contact_face": "(110)", "contact_strains_percent": [3.4, -1.5], "area_angstrom2": 61.6, "formula": "Ga63K13N63", "electron_barrier_eV": 3.07, "hole_barrier_eV": 0.09, "interface_energy_J_per_m2": 2.24, "rough_electron_barrier_at_the_opposite_face_eV": 1.1, "depth_of_the_deepest_atom_whose_bonding_differs_from_the_bulks_angstrom": 5.2, "k_mesh": [6, 2, 1], "largest_force_eV_per_angstrom": 0.062, "relaxation_settled": true, "thickest_mixed_layer_angstrom": 0.0, "contact_atoms": 13, "contact_atoms_over_3.6_angstrom_from_the_semiconductors": 6, "structure_from_the_learned_potential": {"lattice_angstrom": [[4.783, 2.761, 0.0], [-7.971, 8.284, 0.0], [4.043, -4.216, 38.439]], "species": ["K", "K", "K", "N", "N", "N", "N", "Ga", "Ga", "N", "N", "N", "Ga", "Ga", "Ga", "Ga", "Ga", "Ga", "N", "N", "N", "Ga", "Ga", "N", "N", "N", "N", "Ga", "Ga", "Ga", "Ga", "Ga", "Ga", "Ga", "Ga", "Ga", "Ga", "Ga", "N", "N", "N", "N", "N", "N", "N", "Ga", "Ga", "Ga", "Ga", "Ga", "Ga", "Ga", "N", "N", "N", "N", "N", "N", "N", "Ga", "Ga", "Ga", "Ga", "Ga", "Ga", "Ga", "N", "N", "N", "N", "N", "N", "N", "Ga", "Ga", "Ga", "Ga", "Ga", "Ga", "Ga", "N", "N", "N", "N", "N", "N", "N", "Ga", "Ga", "Ga", "Ga", "Ga", "Ga", "Ga", "N", "N", "N", "N", "N", "N", "N", "Ga", "Ga", "Ga", "Ga", "Ga", "Ga", "Ga", "N", "N", "N", "N", "N", "N", "N", "Ga", "Ga", "Ga", "Ga", "Ga", "Ga", "Ga", "N", "N", "N", "N", "N", "N", "N", "K", "K", "K", "K", "K", "K", "K", "K", "K", "K"], "cartesian_positions_angstrom": [[-2.396, 8.081, -13.601], [1.021, 2.225, -13.648], [-2.884, 3.845, -13.534], [-2.366, 6.048, -11.493], [-0.727, 3.206, -11.5], [-5.574, 6.006, -11.418], [2.418, 3.212, -11.424], [-0.778, 5.071, -11.311], [-5.546, 7.794, -11.001], [-3.976, 3.224, -10.919], [-3.976, 8.78, -10.636], [-7.136, 8.729, -10.634], [3.979, 2.342, -11.005], [-2.244, 2.266, -10.774], [-3.941, 5.204, -10.773], [-2.234, 7.77, -10.602], [0.832, 2.459, -10.612], [-3.944, 3.243, -8.724], [-3.896, 5.179, -8.819], [-2.241, 2.321, -8.82], [-2.22, 7.82, -8.679], [-3.815, 8.877, -8.422], [-6.976, 8.826, -8.426], [0.88, 2.452, -8.689], [4.242, 2.434, -7.69], [-0.544, 5.208, -7.645], [-5.339, 7.979, -7.689], [2.378, 3.39, -7.807], [-0.766, 3.175, -7.825], [-2.418, 6.029, -7.823], [-5.436, 5.891, -7.806], [-4.891, 8.25, -5.596], [-3.183, 5.577, -5.532], [-1.522, 8.254, -5.52], [-1.542, 2.74, -5.531], [-0.039, 5.5, -5.594], [-0.085, -0.075, -5.598], [1.604, 2.836, -5.522], [-6.455, 9.204, -4.975], [-4.772, 6.486, -4.816], [-3.225, 9.137, -4.976], [-3.205, 3.672, -4.969], [-1.556, 6.442, -4.829], [3.229, 3.672, -4.817], [0.019, 3.716, -4.828], [-6.377, 9.204, -2.917], [-4.783, 6.443, -2.917], [-3.188, 9.204, -2.917], [-3.188, 3.682, -2.917], [-1.594, 6.443, -2.917], [3.188, 3.682, -2.917], [0.0, 3.682, -2.917], [-4.783, 8.284, -2.277], [-3.188, 5.522, -2.277], [-1.594, 8.284, -2.277], [-1.594, 2.761, -2.277], [0.0, 5.522, -2.277], [0.0, 0.0, -2.277], [1.594, 2.761, -2.277], [-4.783, 8.284, -0.32], [-3.188, 5.522, -0.32], [-1.594, 8.284, -0.32], [-1.594, 2.761, -0.32], [0.0, 5.522, -0.32], [0.0, 0.0, -0.32], [1.594, 2.761, -0.32], [-6.377, 9.204, 0.32], [-4.783, 6.443, 0.32], [-3.188, 9.204, 0.32], [-3.188, 3.682, 0.32], [-1.594, 6.443, 0.32], [3.188, 3.682, 0.32], [0.0, 3.682, 0.32], [-6.377, 9.204, 2.277], [-4.783, 6.443, 2.277], [-3.188, 9.204, 2.277], [-3.188, 3.682, 2.277], [-1.594, 6.443, 2.277], [3.188, 3.682, 2.277], [0.0, 3.682, 2.277], [-4.783, 8.284, 2.917], [-3.188, 5.522, 2.917], [-1.594, 8.284, 2.917], [-1.594, 2.761, 2.917], [0.0, 5.522, 2.917], [0.0, 0.0, 2.917], [1.594, 2.761, 2.917], [-4.782, 8.287, 4.889], [-3.187, 5.523, 4.889], [-1.593, 8.285, 4.889], [-1.592, 2.764, 4.892], [0.002, 5.521, 4.89], [-0.0, 0.004, 4.889], [1.593, 2.766, 4.89], [-6.378, 9.21, 5.492], [-4.781, 6.444, 5.49], [-3.188, 9.208, 5.491], [-3.188, 3.681, 5.499], [-1.592, 6.441, 5.491], [3.186, 3.684, 5.499], [-0.001, 3.682, 5.508], [1.592, 0.934, 7.481], [-1.586, 6.438, 7.479], [-3.188, 3.681, 7.49], [3.187, 3.686, 7.49], [-4.782, 6.443, 7.481], [-3.191, 9.21, 7.482], [-0.0, 3.684, 7.507], [-4.791, 8.288, 8.042], [-1.598, 8.278, 8.041], [0.002, 0.01, 8.059], [-3.182, 5.524, 8.056], [-1.599, 2.761, 8.087], [1.596, 2.769, 8.087], [0.004, 5.524, 8.086], [-4.796, 8.266, 10.047], [-1.622, 8.287, 10.045], [-3.184, 5.551, 10.059], [-7.945, 8.282, 10.064], [-1.616, 2.752, 10.095], [0.024, 5.528, 10.107], [1.61, 2.786, 10.108], [-3.198, 9.201, 10.591], [-4.795, 6.443, 10.59], [-1.589, 6.452, 10.688], [1.604, 0.928, 10.693], [3.213, 3.672, 10.714], [-0.011, 3.68, 10.7], [-3.191, 3.713, 10.709], [-1.616, 4.624, 12.638], [0.038, 1.838, 12.638], [-0.283, 7.758, 12.669], [-4.567, 9.679, 12.683], [-7.472, 8.75, 17.31], [-3.212, 6.936, 17.023], [1.021, 5.031, 17.016], [-4.853, 9.795, 21.035], [-0.691, 8.031, 20.81], [-1.257, 3.451, 20.96]]}, "structure_relaxed_in_r2scan": {"lattice_angstrom": [[4.783, 2.761, 0.0], [-7.971, 8.284, 0.0], [3.952, -4.132, 38.527]], "species": ["K", "K", "K", "N", "N", "N", "N", "Ga", "Ga", "N", "N", "N", "Ga", "Ga", "Ga", "Ga", "Ga", "Ga", "N", "N", "N", "Ga", "Ga", "N", "N", "N", "N", "Ga", "Ga", "Ga", "Ga", "Ga", "Ga", "Ga", "Ga", "Ga", "Ga", "Ga", "N", "N", "N", "N", "N", "N", "N", "Ga", "Ga", "Ga", "Ga", "Ga", "Ga", "Ga", "N", "N", "N", "N", "N", "N", "N", "Ga", "Ga", "Ga", "Ga", "Ga", "Ga", "Ga", "N", "N", "N", "N", "N", "N", "N", "Ga", "Ga", "Ga", "Ga", "Ga", "Ga", "Ga", "N", "N", "N", "N", "N", "N", "N", "Ga", "Ga", "Ga", "Ga", "Ga", "Ga", "Ga", "N", "N", "N", "N", "N", "N", "N", "Ga", "Ga", "Ga", "Ga", "Ga", "Ga", "Ga", "N", "N", "N", "N", "N", "N", "N", "Ga", "Ga", "Ga", "Ga", "Ga", "Ga", "Ga", "N", "N", "N", "N", "N", "N", "N", "K", "K", "K", "K", "K", "K", "K", "K", "K", "K"], "cartesian_positions_angstrom": [[-2.31, 8.009, -13.624], [0.993, 2.352, -13.658], [-2.877, 3.883, -13.52], [-2.365, 6.056, -11.497], [-0.721, 3.209, -11.504], [-5.584, 6.013, -11.412], [2.417, 3.202, -11.419], [-0.779, 5.072, -11.289], [-5.549, 7.793, -10.962], [-3.969, 3.23, -10.957], [-3.976, 8.777, -10.603], [-7.14, 8.732, -10.605], [3.974, 2.342, -10.964], [-2.245, 2.262, -10.785], [-3.946, 5.207, -10.781], [-2.234, 7.77, -10.582], [0.831, 2.461, -10.593], [-3.93, 3.251, -8.74], [-3.881, 5.186, -8.839], [-2.231, 2.327, -8.842], [-2.2, 7.823, -8.643], [-3.805, 8.877, -8.409], [-6.97, 8.835, -8.414], [0.89, 2.466, -8.655], [4.24, 2.435, -7.693], [-0.532, 5.214, -7.678], [-5.337, 7.976, -7.693], [2.414, 3.403, -7.818], [-0.774, 3.199, -7.829], [-2.396, 6.01, -7.827], [-5.405, 5.916, -7.818], [-4.888, 8.246, -5.591], [-3.184, 5.562, -5.536], [-1.524, 8.261, -5.491], [-1.555, 2.745, -5.536], [-0.039, 5.499, -5.594], [-0.086, -0.07, -5.592], [1.611, 2.836, -5.498], [-6.45, 9.206, -4.98], [-4.768, 6.487, -4.817], [-3.223, 9.14, -4.982], [-3.207, 3.67, -4.95], [-1.559, 6.443, -4.843], [3.234, 3.673, -4.816], [0.018, 3.712, -4.841], [-6.377, 9.204, -2.917], [-4.783, 6.443, -2.917], [-3.188, 9.204, -2.917], [-3.188, 3.682, -2.917], [-1.594, 6.443, -2.917], [3.188, 3.682, -2.917], [0.0, 3.682, -2.917], [-4.783, 8.284, -2.277], [-3.188, 5.522, -2.277], [-1.594, 8.284, -2.277], [-1.594, 2.761, -2.277], [0.0, 5.522, -2.277], [0.0, 0.0, -2.277], [1.594, 2.761, -2.277], [-4.783, 8.284, -0.32], [-3.188, 5.522, -0.32], [-1.594, 8.284, -0.32], [-1.594, 2.761, -0.32], [0.0, 5.522, -0.32], [0.0, 0.0, -0.32], [1.594, 2.761, -0.32], [-6.377, 9.204, 0.32], [-4.783, 6.443, 0.32], [-3.188, 9.204, 0.32], [-3.188, 3.682, 0.32], [-1.594, 6.443, 0.32], [3.188, 3.682, 0.32], [0.0, 3.682, 0.32], [-6.377, 9.204, 2.277], [-4.783, 6.443, 2.277], [-3.188, 9.204, 2.277], [-3.188, 3.682, 2.277], [-1.594, 6.443, 2.277], [3.188, 3.682, 2.277], [0.0, 3.682, 2.277], [-4.783, 8.284, 2.917], [-3.188, 5.522, 2.917], [-1.594, 8.284, 2.917], [-1.594, 2.761, 2.917], [0.0, 5.522, 2.917], [0.0, 0.0, 2.917], [1.594, 2.761, 2.917], [-4.785, 8.285, 4.88], [-3.188, 5.52, 4.88], [-1.595, 8.283, 4.88], [-1.595, 2.762, 4.884], [0.001, 5.519, 4.882], [-0.003, 0.003, 4.881], [1.591, 2.765, 4.882], [-6.38, 9.209, 5.497], [-4.782, 6.443, 5.493], [-3.19, 9.207, 5.493], [-3.19, 3.68, 5.505], [-1.593, 6.44, 5.497], [3.185, 3.683, 5.505], [-0.004, 3.681, 5.513], [1.588, 0.934, 7.466], [-1.588, 6.434, 7.466], [-3.192, 3.678, 7.476], [3.182, 3.684, 7.477], [-4.784, 6.44, 7.462], [-3.194, 9.208, 7.462], [-0.005, 3.681, 7.492], [-4.792, 8.286, 8.05], [-1.6, 8.278, 8.048], [-0.0, 0.006, 8.07], [-3.186, 5.522, 8.068], [-1.603, 2.758, 8.101], [1.592, 2.768, 8.1], [0.002, 5.521, 8.1], [-4.807, 8.263, 10.03], [-1.628, 8.279, 10.026], [-3.184, 5.547, 10.049], [-7.949, 8.28, 10.051], [-1.625, 2.747, 10.086], [0.023, 5.522, 10.095], [1.603, 2.787, 10.095], [-3.203, 9.194, 10.61], [-4.803, 6.44, 10.607], [-1.592, 6.451, 10.707], [1.6, 0.926, 10.709], [3.208, 3.663, 10.739], [-0.018, 3.675, 10.726], [-3.199, 3.713, 10.737], [-1.62, 4.636, 12.662], [0.017, 1.816, 12.661], [-0.306, 7.785, 12.7], [-4.575, 9.67, 12.702], [-7.408, 8.682, 17.268], [-3.197, 6.852, 16.985], [1.075, 4.981, 16.947], [-4.854, 9.82, 21.014], [-0.668, 7.999, 20.87], [-1.211, 3.443, 21.018]]}}], "notes_on_the_results": {"notes": ["at hole barriers under 0.55 eV the Fermi level is inside r²SCAN's own valence band, whose holes may hold the barrier up"]}, "run_times": ["structure search with the learned potential PET-MAD, 2 runs (99 to 139 atoms): 638 to 880 s each on 16 vCPUs (AMD EPYC).", "r²SCAN relaxation in our DFT code, 2 runs (99 to 139 atoms): 144 to 297 s each on 16 vCPUs (AMD EPYC).", "r²SCAN single point in our DFT code (99 atoms): 353 s on 16 vCPUs (AMD EPYC).", "r²SCAN single point in our DFT code (139 atoms): 176 s on 16 vCPUs (AMD EPYC)."]}